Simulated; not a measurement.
{"formula": "Mg6CrO8", "space_group": "Fm-3m", "property": "effective masses", "method": {"name": "r²SCAN+U without spin–orbit coupling or phonons, as the bare bands' conductivity masses, averaged over each edge's carriers at 300 K", "program": "The DFT code and BoltzTraP2 26.3.1"}, "notes": ["The distance to the next band is the least at one k-point, among the states within 0.1 eV of the edge.", "The masses are averaged over magnetic domains.", "A density-of-states mass is that of one band with both spins which would hold as many carriers.", "The moments are held in their order, which a real crystal may have lost at 300 K. Another order, even of nearly the same energy, can halve or double a heavy mass.", "These masses can depend strongly on the U, and with the same U two codes differed by a quarter in one of our tests. Real carriers in such a crystal may hop as small polarons, which are left out.", "The remaining notes are on the crystal's structure and ground state.", "r²SCAN+U can choose the wrong magnetic order, or give one to a crystal that really has none."], "caution": "Some of these results are doubtful; see the notes after them.", "values": {"electron_mass_mₑ": 8.6, "electron_density_of_states_mass_mₑ": 4.5, "effective_density_of_conduction_states_at_300_K_per_cm3": 2.4e+20, "conduction_bottom_at": "L", "distance_to_the_next_conduction_band_of_its_spin_eV": 2.79, "distance_to_the_conduction_bottom_of_the_other_spin_eV": 1.49, "hole_mass_mₑ": 8.3, "hole_density_of_states_mass_mₑ": 9.9, "effective_density_of_valence_states_at_300_K_per_cm3": 7.9e+20, "valence_top_at": "X", "distance_to_the_next_valence_band_of_its_spin_eV": 0.0, "distance_to_the_valence_top_of_the_other_spin_eV": 0.77}, "structure": {"cell": {"a": 8.378}, "sites": [["Mg", "24d", 0, 0.25, 0.25], ["Cr", "4a", 0, 0, 0], ["O", "8c", 0.25, 0.25, 0.25], ["O", "24e", 0.2294, 0, 0]], "relaxed_in": "r²SCAN+U (U = 1 eV on Cr)", "starting_structure": "a calculated one from the Alexandria database"}, "ground_state": {"method": "r²SCAN+U", "program": "dft", "energy_above_hull_meV_per_atom": 26, "magnetic_order": "ferromagnetic", "kind_of_order_is_decided_in_this_method": false}, "notes_on_the_results": {"notes": ["The gap of these bands, 0.97 eV, is well under HSE06's, 2.84, but HSE06 can overstate the gaps of such compounds, so either may be the nearer.", "The remaining notes are on the crystal's structure and ground state.", "The magnetic order is undecided, since the lowest states are too close to rank with confidence.", "The gap depends on the order: in r²SCAN+U and on the same k-points, another state, with opposed spins and no net moment, has a gap that is 0.12 eV wider.", "In our tests on oxides of tetravalent or pentavalent Cr, so narrow a gap in r²SCAN with a U was typically a quarter of HSE06's. So it may be several times too narrow, though the only one that we could set against measurement was too wide."], "on_the_method": {"known_error": "We have no test on magnets or on bands as narrow as its electrons' and holes', whose masses depend strongly on the functional and the U, and whose real carriers often hop as small polarons."}}, "run_times": {"this_property": ["r²SCAN+U single point with band energies, 5 runs (15 atoms, 400 k-points, spin-polarised): from 10 s (bands at 27 k-points) to 24 s (bands at 275 k-points) on 16 vCPUs (AMD EPYC), summing to 94 s.", "BoltzTraP2, band interpolation and Boltzmann transport (15 atoms, 3 bands, 306 irreducible k-points): 7 s on 4 vCPUs (AMD EPYC).", "Together these used 26 vCPU-minutes."]}}